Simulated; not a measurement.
{"formula": "CsClO4", "space_group": "Pnma", "property": "effective masses", "method": {"name": "r²SCAN without spin–orbit coupling or phonons, as the bare bands' conductivity masses, averaged over each edge's carriers at 300 K", "program": "The DFT code and BoltzTraP2 26.3.1", "known_error": "We have no test on bands as narrow as its holes', whose masses depend strongly on the functional, and whose real carriers often hop as small polarons, while in our tests the electrons' masses of 12 semiconductors were 8% off HSE06's."}, "notes": ["A carrier's mass is the harmonic mean over directions.", "The distance to the next band is the least at one k-point, among the states within 0.1 eV of the edge.", "A density-of-states mass gives the effective density of states at 300 K, and can lie under the conductivity mass where a band isn't parabolic.", "Values are capped at 50 mₑ. A heavier mass is only rough, and the interpolation's noise can make it far too light.", "Coordinates of k are in the reciprocal axes of the conventional cell.", "The remaining notes are on the crystal's structure and ground state.", "The gap in r²SCAN is typically 20 to 30% too narrow, by our tests."], "caution": "Some of these results are doubtful; see the notes after them.", "structure": {"cell": {"a": 9.943, "b": 5.951, "c": 7.856}, "sites": [["Cs", "4c", 0.187, 0.25, 0.1621], ["Cl", "4c", 0.0603, 0.25, 0.6962], ["O", "4c", 0.1644, 0.25, 0.5674], ["O", "4c", 0.4288, 0.25, 0.8815], ["O", "8d", 0.0752, 0.0515, 0.8026]], "relaxed_in": "r²SCAN", "starting_structure": "a calculated one from the Materials Project"}, "values": {"electron_mass_mₑ": 0.56, "electron_masses_by_direction_mₑ": {"along c": 0.54, "along b": 0.57, "along a": 0.57}, "electron_density_of_states_mass_mₑ": 0.55, "effective_density_of_conduction_states_at_300_K_per_cm3": 1e+19, "conduction_bottom_at": "Γ", "distance_to_the_next_conduction_band_eV": 0.86, "hole_mass_mₑ": 47, "hole_masses_by_direction_mₑ": {"along b": 32, "along c": "over 50", "along a": "over 50"}, "hole_density_of_states_mass_mₑ": 37, "effective_density_of_valence_states_at_300_K_per_cm3": 5.7e+21, "valence_top_at": "near k = (0.06, 0.23, 0.29)", "distance_to_the_next_valence_band_eV": 0.0}, "ground_state": {"method": "r²SCAN", "program": "dft", "energy_above_hull_meV_per_atom": 16, "magnetic_order": "none"}, "notes_on_the_results": {"notes": ["Holes, whose edge lies at a point near k = (0.06, 0.23, 0.29): 32.3 mₑ along b, 56 along c and 65 along a, with a harmonic mean of 46.6. Their density-of-states mass, with all bands and valleys, is 37.1 mₑ. At the edge's own wavevector, the next band lies 0.02 eV lower. Among the states within 0.1 eV of the edge, that vertical distance falls to zero.", "A check of the slopes at some points suggests that the interpolation makes the holes about 8% too heavy."]}, "run_times": {"this_property": ["r²SCAN single point with band energies, 5 runs (24 atoms, 24 k-points): from 12 s (bands at 30 k-points) to 33 s (bands at 320 k-points) on 16 vCPUs (AMD EPYC), summing to 1.8 min.", "r²SCAN single point with band energies (24 atoms, 24 k-points, bands at 1 k-point): 12 s on 4 vCPUs (AMD EPYC).", "BoltzTraP2, band interpolation and Boltzmann transport (24 atoms, 13 bands, 196 irreducible k-points): 5 s on 4 vCPUs (AMD EPYC).", "Together these used 30 vCPU-minutes."]}}